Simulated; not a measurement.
{"formula": "Rb3TlNp2Te6", "space_group": "C2/m", "property": "magnetic ground state among collinear orders", "method": {"name": "r²SCAN+rVV10", "program": "dft", "known_error": "On compounds of Ce, Yb and the actinides in our tests, it told rightly whether a magnet has a net moment or is an antiferromagnet in 29 of 41, and gave moments to 30 of 43 that have no magnetic order."}, "notes": ["The moments are spins alone, and a site's is that within a sphere whose radius is about 0.4 of its atom's shortest bond.", "A label such as Te1 counts that element's sites, in the structure's order.", "The values with spin–orbit coupling rest on a further run, with no atom moved and the spins started along c. All the others leave it out. A small change in an actinide's spin doesn't show that the coupling matters little.", "The polarisation is averaged over about 0.1 eV.", "A partly filled 5f shell has several states in r²SCAN, and a calculation can end in one that is up to 0.1 eV per atom above the lowest, with another gap and another ranking of the magnetic orders. In our tests, r²SCAN's volumes for metals with moments on uranium, plutonium or americium ran from 6% too small to 15% too large.", "The moments on neptunium are the spins alone, without the orbital moment, which opposes the spin and is usually as large or larger. The real moments on neptunium, and their order, may be quite different, and in many such metals they vanish.", "The ground state's two gaps alone don't show whether spin–orbit coupling has inverted the bands.", "r²SCAN+rVV10 can give a metal moments that are too large, or that the real one lacks, and can choose the wrong order."], "caution": "Some of these results are doubtful; see the notes after them.", "structure": {"cell": {"a": 8.014, "b": 13.83, "c": 8.806, "beta": 107.46}, "sites": [["Rb", "2a", 0, 0, 0], ["Rb", "4g", 0, 0.3442, 0], ["Tl", "2d", 0, 0.5, 0.5], ["Np", "4h", 0, 0.168, 0.5], ["Te", "4i", 0.21, 0, 0.7011], ["Te", "8j", 0.2513, 0.1791, 0.2931]], "relaxed_in": "r²SCAN+rVV10", "starting_structure": "a calculated one from the Alexandria database"}, "values": {"magnetic_order": "ferromagnetic", "kind_of_order_is_decided_in_this_method": false, "net_moment_μB_per_formula_unit": 6.12, "magnetisation_T": 0.15, "site_moments_μB": {"Tl": -0.06, "Np": 3.53, "Te1": -0.15, "Te2": -0.15}, "spin_polarisation_at_fermi_level_percent": 16, "with_spin_orbit": {"sizes_of_spin_moments_μB": {"Np": 3.11, "Te": 0.09}, "net_spin_moment_μB_per_formula_unit": 5.81}, "without_it_on_the_same_k_points": {"sizes_of_spin_moments_μB": {"Np": 3.52, "Te": 0.16}, "net_spin_moment_μB_per_formula_unit": 6.07}, "list_of_orders": [{"order": "spins opposed in none of the Np–Np pairs at 4.60 Å, none at 4.65 Å and all at 8.81 Å", "energy_meV_per_magnetic_atom": -0.2}, {"order": "spins opposed in none of the Np–Np pairs at 4.60 Å, none at 4.65 Å and half at 8.81 Å", "energy_meV_per_magnetic_atom": -0.1}, {"order": "parallel spins", "energy_meV_per_magnetic_atom": 0}, {"order": "spins opposed in all of the Np–Np pairs at 4.60 Å, all at 4.65 Å and all at 8.81 Å", "energy_meV_per_magnetic_atom": 36}]}, "ground_state": {"method": "r²SCAN+rVV10", "program": "dft", "energy_above_hull_meV_per_atom": 39}, "notes_on_the_results": {"notes": ["By their coarse meshes of k-points, the list's energies can be several meV off.", "The magnetic order is undecided, since the lowest states are too close to rank with confidence. One of them has opposed spins and no net moment, and the values are for another.", "No state is clearly lower than this one, of those found from 13 collinear starts. The list's distances and energies, per Np, are from rougher runs with fewer k-points, on the structure relaxed from parallel spins. With the full k-points, and relaxed only where that promised a gain, the best other state lies 0.2 meV per Np lower. That is so slight that parallel spins are shown by convention. The list leaves out further states, from +36 up.", "The minority spin has a gap of 2.01 eV, with the Fermi level within 0.05 eV of its lower edge. DFT can miss strong correlation in the 5f bands of neptunium, so the real states at the Fermi level may be quite different."]}}